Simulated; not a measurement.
{"formula": "CrAl2", "space_group": "Pnma", "property": "Bader charges", "method": {"name": "r²SCAN, with Bader's analysis of the density", "program": "our DFT code", "known_error": "In our tests on over 100 crystals, our DFT code's and VASP's mean charges of an element differed by 0.01 e in the median, and by about 0.3 e at most, in perchlorates, where our DFT code's match a calculation with all the electrons."}, "notes": ["Sites are numbered by element in the order of the structure's list, and are given only where an element's atoms differ by 0.05 e or more.", "A Bader charge is not an oxidation state: in a salt it's usually smaller, and in an alloy it also counts how the atoms share the space.", "Our own script averages the atoms' charges, and gives any maximum of the density on a bond between two like atoms of a non-metal or metalloid to those atoms.", "Electrons between the atoms, as in an electride, count as an atom's unless the density has a maximum there.", "The remaining notes are on the crystal's structure and ground state.", "r²SCAN puts the magnetic metals Cr, Fe and Co too low in energy beside many of their compounds, so one that has been made can seem unstable, most of all where that element is among its competing phases.", "r²SCAN can give a metal moments that are too large, or that the real one lacks, and can choose the wrong order.", "r²SCAN's large moments on Cr made several metals' volumes over 5% too large in our tests."], "structure": {"cell": {"a": 5.493, "b": 3.855, "c": 8.367}, "sites": [["Cr", "4c", 0.1218, 0.25, 0.0942], ["Al", "4c", 0.1276, 0.25, 0.7577], ["Al", "4c", 0.1281, 0.25, 0.4228]], "relaxed_in": "r²SCAN", "starting_structure": "a calculated one from the Alexandria database"}, "values": {"mean_charges_e": {"Cr": -0.15, "Al": 0.08}, "charges_of_unlike_sites_e": {"Al1": 0.11, "Al2": 0.04}, "mean_basin_volumes_Å3": {"Cr": 15.2, "Al": 14.5}}, "ground_state": {"method": "r²SCAN", "program": "our DFT code", "energy_above_hull_meV_per_atom": 64, "magnetic_order": "antiferromagnetic"}, "run_times": {"this_property": ["Our DFT code, r²SCAN single point with Bader charges (12 atoms, 504 k-points, spin-polarised): 27 s on 16 vCPUs (AMD EPYC)."]}}